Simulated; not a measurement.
{"film": "amorphous In–Ga oxide (In:Ga = 1:2)", "defect": "an oxygen vacancy", "method": "Plane-wave PAW DFT in VASP 6.6.1, with the potentials In_d, Ga_d_GW, Zn, O and H, at 450 eV, in a periodic amorphous cell of about 72 metal atoms, made self-consistent at the one k-point (¼, ¼, ¼). Each run begins with a rough one in PBEsol, which in a charged cell gives a BRMIX warning, as it starts from neutral atoms. Every run is a single point at a structure that r²SCAN relaxed in our DFT code, in a cell that a learned potential had quenched. A defect's structure is a minimum from a search about one site. It needn't be the lowest there, nor its charge the stable one. The cell has one defect for about 100 O, and a uniform background cancels any charge. Its O are matched to the perfect film's by the least movement, which also names any vacant site, and a distance from the defect is from the nearest of that site and its H. r²SCAN and LAK are meta-GGAs, and HSE06 is a screened hybrid. A hyperfine coupling, as ESR or ENDOR sees it, is between the cell's one unpaired electron and a nucleus, with the atoms at rest, scalar relativity and no spin–orbit coupling. It has an isotropic (Fermi contact) part and a dipolar one, and its principal values include both. The core's polarisation is included for O, and left out for the metals. The nuclear g-factors are 5.586 for ¹H, −0.758 for ¹⁷O, 1.231 for ¹¹⁵In, 1.344 for ⁶⁹Ga and 0.350 for ⁶⁷Zn, from PySCF's table. An atom's spin is that within its own sphere, so the atoms' spins add up to less than one, and H's small sphere holds only about 37% of a neutral H atom's. The spread is the share of the atoms over which the spin lies, by the participation ratio of their spins' sizes. The pattern's standard deviation is that in field of all the ESR lines together, resolved splittings included, from the couplings of all the cell's In, Ga and H, taken as those isotopes, over all directions, at a g of 2 and in a much greater field. It isn't one line's width, and where one nucleus gives most of it, ESR may see separate lines. In, Ga and Zn count as bonded to O within 2.65, 2.35 and 2.5 Å, and to H within 2.45, 2.2 and 2.25, and H to O within 1.3.", "film's_making": "The film is modelled by 8 cubic, periodic and stoichiometric cells of 180 atoms, with no surface and no hydrogen of their own. A learned potential cooled each from a melt, at 10 K/ps from 1,900 to 700 K, at no pressure. r²SCAN relaxed the cells to zero pressure, though a cube keeps a shear stress of about 1 GPa, and aged them: it put a vacancy (neutral, and +2) or a proton at each O, or a hydride beside each metal atom, relaxed, undid that and relaxed again, and kept any form that was over 0.04 eV lower with no O–O or metal–metal bond. A wider search can still find lower ones. A sputtered or ALD film isn't made so, and its structure may differ.", "known_errors": "Such a form is almost never the stable one, and many sites have none. Of about 2,100, 99% lay over the mean of the two neighbouring charges in HSE06, and a neutral H atom by 1.7 to 3.2 eV. In eight small radicals in r²SCAN, each element's largest principal values were on average within 3% of those of PySCF with all electrons. In another, whose spin lies in a p orbital of O, r²SCAN's isotropic part there was 50% too large, and HSE06's 4%. At a Zn with spin in its d shell, the core's term that is left out can exceed the isotropic coupling. In six defects' cells in r²SCAN, four k-points moved the largest isotropic coupling by at most 3%, though in three the gap closed, so a larger cell, which wasn't tried, might not hold the electron so. LAK's and HSE06's values are at r²SCAN's structure, and would differ at their own. No second code has repeated a film.", "lab_check": "Against the largest principal values at ten nuclei, of interstitial Zn in ZnSe, H in CaF₂, muonium in MgO and the radicals ZnH, GaO and InO, HSE06's median miss was 5%, with eight within 30%, which passes our bars of 15% and three quarters. r²SCAN's was 5%, and LAK's 6%. But the only Ga and In among them, in GaO and InO, were 46 and 68% too small in HSE06, 30 and 44% in r²SCAN, and 10 and 12% in LAK. We found no measured coupling of a vacancy, or in a film.", "series": "Hyperfine couplings: oxygen vacancies in amorphous In–Ga oxide (In:Ga = 1:2)", "cell": {"name": "cell 7, site 131", "atoms_with_no_defect": "In24 Ga48 O108", "side_Å": 13.11, "film's_density_g/cm³": 5.82}, "charge": "+1", "metals_about_the_vacant_site_in_the_perfect_film": "InGa2", "atoms_within_4_Å_of_the_defect_or_described_below,_by_their_numbers_in_this_cell,_xyz_in_Å": "the vacant site: 0.00 0.00 0.00; Ga 43: 0.92 -0.80 -1.08; In 15: 0.36 1.14 1.38; O 170: -1.53 0.15 1.81; Ga 63: -2.29 -1.05 0.55; O 140: -0.37 -1.91 -1.81; O 107: 1.32 0.46 -2.36; O 133: -1.24 1.43 -2.02; O 164: 2.06 -0.44 1.82; O 166: -1.25 -2.52 0.66; O 111: -1.47 2.49 0.85; O 146: -2.87 -0.65 -1.12; O 127: 2.32 -1.99 -0.84; Ga 38: 0.43 2.08 -2.47; In 3: -1.66 -0.49 -2.89; O 79: 1.77 2.61 1.46; O 118: 0.98 3.28 -1.21; Ga 25: -2.99 1.46 1.57; O 100: 0.51 0.79 3.67; Ga 60: -0.40 -3.13 2.13; O 136: 3.65 1.03 -0.37; Ga 65: 3.72 -0.21 1.04; In 0: -2.45 2.85 -1.15; In 4: 1.87 -0.09 -4.43; In 8: -0.17 -3.08 -3.79", "electrons": "one more than O²⁻, OH⁻, H⁻ and H₂ need", "spin's_spread": {"r²SCAN": 0.044, "LAK": 0.044, "HSE06": 0.039}, "atom_with_the_most_spin_in_its_sphere": {"r²SCAN": "Ga 43", "LAK": "Ga 43", "HSE06": "Ga 43"}, "nuclei,_which_are_any_H_and_the_atoms_with_the_most_spin_or_contact_density": [{"nucleus": "⁶⁹Ga of atom 43", "neighbours": "O at 1.84, 1.85 and 1.85 Å; nearest metal Ga at 3.14 Å", "from_the_defect_Å": 1.63, "in_the_perfect_film": "O at 1.81, 1.83, 1.83 and 1.86 Å; nearest metal Ga at 3.06 Å", "moved_from_there_Å": 0.19, "spin_in_s,_p_and_d": {"r²SCAN": "0.076 0.099 0.008", "LAK": "0.077 0.097 0.007", "HSE06": "0.076 0.100 0.010"}, "isotropic_coupling_MHz": {"r²SCAN": 1440, "LAK": 1474, "HSE06": 1416}, "principal_values_MHz": {"r²SCAN": [1375, 1376, 1569], "LAK": [1404, 1406, 1612], "HSE06": [1349, 1351, 1547]}}, {"nucleus": "¹¹⁵In of atom 15", "neighbours": "O at 2.03, 2.19, 2.32, 2.34 and 2.37 Å; nearest metal Ga at 3.19 Å", "from_the_defect_Å": 1.83, "in_the_perfect_film": "O at 2.03, 2.06, 2.25, 2.27, 2.29 and 2.52 Å; nearest metal Ga at 3.09 Å", "moved_from_there_Å": 0.26, "spin_in_s,_p_and_d": {"r²SCAN": "0.039 0.046 0.011", "LAK": "0.038 0.049 0.011", "HSE06": "0.045 0.047 0.012"}, "isotropic_coupling_MHz": {"r²SCAN": 1137, "LAK": 1050, "HSE06": 1220}, "principal_values_MHz": {"r²SCAN": [1081, 1087, 1244], "LAK": [990, 996, 1163], "HSE06": [1160, 1165, 1335]}}, {"nucleus": "¹⁷O of atom 107", "neighbours_(and_how_many_O_each_metal_has)": "Ga at 1.84 Å (3 O), Ga at 1.85 Å (4 O), In at 2.21 Å (6 O)", "from_the_defect_Å": 2.74, "in_the_perfect_film": "Ga at 1.83 Å (4 O), Ga at 1.84 Å (4 O), In at 2.17 Å (6 O)", "moved_from_there_Å": 0.12, "spin_in_s,_p_and_d": {"r²SCAN": "0.004 0.057 0.000", "LAK": "0.004 0.061 0.000", "HSE06": "0.004 0.055 0.000"}, "isotropic_coupling_MHz": {"r²SCAN": -35.4, "LAK": -37.9, "HSE06": -33.9}, "principal_values_MHz": {"r²SCAN": [-23.6, -23.9, -58.8], "LAK": [-26.3, -26.4, -61.0], "HSE06": [-22.4, -22.9, -56.5]}}, {"nucleus": "¹⁷O of atom 164", "neighbours_(and_how_many_O_each_metal_has)": "Ga at 1.85 Å (4 O), Ga at 1.87 Å (4 O), In at 2.37 Å (5 O)", "from_the_defect_Å": 2.79, "in_the_perfect_film": "Ga at 1.82 Å (4 O), Ga at 1.84 Å (4 O), In at 2.52 Å (6 O)", "moved_from_there_Å": 0.05, "spin_in_s,_p_and_d": {"r²SCAN": "0.008 0.049 0.000", "LAK": "0.008 0.051 0.000", "HSE06": "0.008 0.046 0.000"}, "isotropic_coupling_MHz": {"r²SCAN": -70.0, "LAK": -72.6, "HSE06": -69.8}, "principal_values_MHz": {"r²SCAN": [-60.3, -60.6, -89.0], "LAK": [-63.2, -63.5, -91.2], "HSE06": [-60.2, -60.6, -88.6]}}, {"nucleus": "¹¹⁵In of atom 4", "neighbours": "O at 2.10, 2.11, 2.12, 2.13, 2.21 and 2.40 Å; nearest metal Ga at 3.13 Å", "from_the_defect_Å": 4.81, "in_the_perfect_film": "O at 2.11, 2.11, 2.12, 2.13, 2.17 and 2.41 Å; nearest metal Ga at 3.12 Å", "moved_from_there_Å": 0.07, "spin_in_s,_p_and_d": {"r²SCAN": "0.002 0.002 0.001", "LAK": "0.002 0.002 0.001", "HSE06": "0.002 0.002 0.001"}, "isotropic_coupling_MHz": {"r²SCAN": 64.9, "LAK": 56.0, "HSE06": 56.0}, "principal_values_MHz": {"r²SCAN": [61.7, 62.2, 70.8], "LAK": [52.7, 53.0, 62.3], "HSE06": [52.9, 53.3, 61.7]}}, {"nucleus": "¹¹⁵In of atom 8", "neighbours": "O at 2.12, 2.13, 2.15, 2.15, 2.31 and 2.33 Å; nearest metal Ga at 3.11 Å", "from_the_defect_Å": 4.89, "in_the_perfect_film": "O at 2.11, 2.15, 2.16, 2.17, 2.22 and 2.35 Å; nearest metal Ga at 3.12 Å", "moved_from_there_Å": 0.04, "spin_in_s,_p_and_d": {"r²SCAN": "0.001 0.001 0.001", "LAK": "0.001 0.001 0.001", "HSE06": "0.001 0.001 0.001"}, "isotropic_coupling_MHz": {"r²SCAN": 41.7, "LAK": 34.4, "HSE06": 36.2}, "principal_values_MHz": {"r²SCAN": [39.8, 40.2, 45.1], "LAK": [32.3, 32.7, 38.0], "HSE06": [34.4, 34.6, 39.5]}}], "ESR_pattern's_standard_deviation_mT": {"whole": {"r²SCAN": 130.7, "LAK": 123.3, "HSE06": 137.9}, "without_the_nucleus_that_adds_most": {"r²SCAN": 58.3, "LAK": 59.5, "HSE06": 57.2}}, "run_times": ["r²SCAN single point with spin, and hyperfine couplings, in VASP (179 atoms): 1,328 s on 16 vCPUs (AMD EPYC).", "LAK single point with spin, and hyperfine couplings, in VASP (179 atoms): 2,521 s on 16 vCPUs (Intel Xeon).", "HSE06 single point with spin, and hyperfine couplings, in VASP (179 atoms): 2,870 s on 32 vCPUs (Intel Xeon)."]}